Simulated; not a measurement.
{"formula": "BaIrGa2", "space_group": "Cmcm", "property": "relaxed structure and formation energy", "method": {"name": "r²SCAN", "program": "dft", "known_error": "On alloys and other crystals with few anions or none in our tests, it missed measured formation enthalpies by 0.05 eV per atom and volumes by 1.5% on average. Its competing phases and elements may have used any of our builds. Put on one zero, their energies agreed within 0.13 meV per atom in nine of ten, but about one magnetic run in fifty ended in another state."}, "notes": ["A learned potential took the relaxation's first steps, and DFT finished it. No distortion of lower symmetry was looked for, except any that an order of spins or orbitals brings, so the crystal may be unstable against one.", "The values with spin–orbit coupling rest on a further run, with no atom moved. All the others leave it out.", "The hull is built from a list of measured and predicted phases of these elements, in the same method. Most of those were relaxed by a learned potential and then loosely by DFT, which in a few left the potential's cell as it was.", "In our tests the cohesive energies of 22 transition metals missed by 0.4 eV per atom on average, and a compound carries its elements' errors in proportion.", "The states at the Fermi level are averaged over about 0.1 eV.", "The formation energy is relative to bcc Ba, fcc Ir and α-Ga.", "Our list of phases has no other structure of this formula, so none was compared."], "structure": {"cell": {"a": 4.206, "b": 12.057, "c": 7.354}, "sites": [["Ba", "4c", 0, 0.0483, 0.25], ["Ir", "4c", 0, 0.7832, 0.25], ["Ga", "8f", 0, 0.3159, 0.0586]], "relaxed_in": "r²SCAN", "before_relaxation": {"source": "a calculated one from the Alexandria database", "space_group": "Cmcm", "cell": {"a": 4.263, "b": 12.114, "c": 7.407}, "sites": [["Ba", "4c", 0, 0.051, 0.25], ["Ir", "4c", 0, 0.7845, 0.25], ["Ga", "8f", 0, 0.3183, 0.0584]]}}, "values": {"formation_energy_eV_per_atom": -0.591, "energy_above_hull_meV_per_atom": 30, "cohesive_energy_eV_per_atom": 4.3, "band_gap_eV": 0.0, "states_at_fermi_level_per_eV_per_atom": 0.48, "unenhanced_sommerfeld_coefficient_mJ_per_K2_per_mol_of_atoms": 1.13, "density_g_per_cm3": 8.35, "volume_Å3_per_atom": 23.31, "magnetic_order": "none", "formation_energy_with_spin_orbit_eV_per_atom": -0.583, "band_gap_with_spin_orbit_eV": 0.0, "states_at_fermi_level_with_spin_orbit_per_eV_per_atom": 0.48, "dimensions_of_bonding": 3, "is_polar": false, "nearest_neighbours_Å": {"Ir–Ga": 2.56, "Ba–Ir": 3.2}, "neighbours": {"Ba": "3 Ir (1 at 3.20 and 2 at 3.53 Å), 10 Ga (4 at 3.50, 2 at 3.52 and 4 at 3.78 Å) and 2 Ba at 3.86 Å", "Ir": "6 Ga (4 at 2.56 and 2 at 2.57 Å) and 3 Ba (1 at 3.20 and 2 at 3.53 Å)", "Ga": "3 Ir (2 at 2.56 and 1 at 2.57 Å), 3 Ga (2 at 2.77 and 1 at 2.82 Å) and 5 Ba (2 at 3.50, 1 at 3.52 and 2 at 3.78 Å)"}, "lowest_mixture_of_other_formulas": [{"formula": "BaIr2Ga2", "space_group": "Fddd", "share_of_atoms": 0.625, "formation_energy_eV_per_atom": -0.648, "structure_is_from": "OQMD"}, {"formula": "BaGa2", "space_group": "P6/mmm", "share_of_atoms": 0.375, "formation_energy_eV_per_atom": -0.577, "structure_is_from": "the Materials Project"}], "energy_above_that_mixture_meV_per_atom": 30}, "notes_on_the_results": {"notes": ["The relaxed crystal is itself among the listed phases, one built by analogy with a form of BaIrIn₂.", "No lower state came from starting with parallel or opposed spins."]}, "run_times": {"relaxation_and_ground_state": ["The learned potential PET-MAD, first guess at the structure, which DFT may not use (8 atoms): 18 s on 4 vCPUs (AMD EPYC).", "r²SCAN single point, 7 runs (8 atoms): from 8 s (192 k-points, light settings) to 21 s (480 k-points) on 4 vCPUs (AMD EPYC), summing to 1.7 min.", "r²SCAN single point, 4 runs (16 atoms, 96 k-points, spin-polarised, light settings): 11 to 14 s each on 16 vCPUs (AMD EPYC), summing to 51 s.", "r²SCAN relaxation (8 atoms, 225 k-points, 5 steps): 10 s on 16 vCPUs (AMD EPYC).", "r²SCAN single point with band energies (8 atoms, 240 k-points, bands at 204 k-points): 9 s on 16 vCPUs (AMD EPYC).", "r²SCAN single point with density of states (8 atoms, 96 k-points, 768-point k-mesh for the density of states): 17 s on 4 vCPUs (AMD EPYC).", "r²SCAN+SOC single point with density of states (8 atoms, 96 k-points, 768-point k-mesh for the density of states): 20 s on 16 vCPUs (AMD EPYC).", "Together these used 33 vCPU-minutes."]}}